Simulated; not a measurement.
{"formula": "Sc3Zr4TaN8", "space_group": "R-3m", "property": "plasma frequency and Fermi velocity", "method": {"name": "r²SCAN", "program": "The DFT code and BoltzTraP2 26.3.1", "known_error": "In our tests on 28 metals, its plasma frequencies missed the measured ones by 13% in the median and were mostly too high, most of all in the magnets Fe and FeSn, at 1.7 and 2.6 times the measured."}, "notes": ["BoltzTraP2 interpolated the bands from 6181 irreducible k-points. The sums over the Fermi surface are at 300 K, without spin–orbit coupling. The plasma frequency is Drude's, unscreened. All electrons are taken to have one mean free path λ, which isn't calculated. Correlations that make electrons heavier are left out."], "values": {"plasma_frequency_eV": 5.95, "rms_fermi_velocity_1e5_m_per_s": 7.6, "resistivity_times_mean_free_path_1e-16_ohm_m2": 11.3, "lowest_plasma_frequency_eV": 5.84, "highest_plasma_frequency_eV": 6.15, "resistivity_times_mean_free_path_along_best_axis_1e-16_ohm_m2": 10.5, "resistivity_times_mean_free_path_along_worst_axis_1e-16_ohm_m2": 11.7}, "structure": {"cell": {"a": 6.392, "c": 15.66}, "sites": [["Sc", "9d", 0.5, 0, 0.5], ["Zr", "3a", 0, 0, 0], ["Zr", "9e", 0.5, 0, 0], ["Ta", "3b", 0, 0, 0.5], ["N", "6c", 0, 0, 0.2495], ["N", "18h", 0.1647, 0.8353, 0.5804]], "relaxed_in": "r²SCAN", "starting_structure": "a calculated one from the Alexandria database"}, "ground_state": {"method": "r²SCAN", "program": "dft", "energy_above_hull_meV_per_atom": 52, "magnetic_order": "none"}, "notes_on_the_results": {"notes": ["The plasma frequency is 5.84 eV in the ab plane and 6.15 along c, with a root mean square of 5.95. On their own k-mesh, these sums have 0.27 states per eV and atom at the Fermi level.", "The resistivity times λ is 11.7 × 10⁻¹⁶ Ω m² in the ab plane and 10.5 along c, with a harmonic mean of 11.3."]}, "run_times": {"this_property": ["r²SCAN single point with band energies, 16 runs (16 atoms, 6×6×6 k-mesh): from 10 s (bands at 146 k-points) to 59 s (bands at 1,236 k-points) on 16 vCPUs, summing to 6.4 min.", "BoltzTraP2, band interpolation and Boltzmann transport, 5 runs (16 atoms): from 6 s (5 bands, 49 irreducible k-points) to 49 s (6 bands, 2,255 irreducible k-points) on 4 vCPUs (AMD EPYC), summing to 87 s.", "BoltzTraP2, band interpolation and Boltzmann transport (16 atoms, 6 bands, 6,181 irreducible k-points): 2.5 min on 32 vCPUs (AMD EPYC).", "Together these used 3.1 vCPU-hours."]}}